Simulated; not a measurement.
{"formula": "Au4InSnSb2", "space_group": "I4/mmm", "property": "relaxed structure and formation energy", "method": {"name": "r²SCAN", "program": "dft", "known_error": "On compounds other than oxides and halides in our tests, it missed measured formation enthalpies by 0.06 eV per atom and volumes by 1.6% on average. Its competing phases and elements may have used any of our builds. Put on one zero, their energies agreed within 0.13 meV per atom in nine of ten, but about one magnetic run in fifty ended in another state."}, "notes": ["A learned potential took the relaxation's first steps, and DFT finished it. No distortion of lower symmetry was looked for, except any that an order of spins or orbitals brings, so the crystal may be unstable against one.", "The values with spin–orbit coupling rest on a further run, with no atom moved. All the others leave it out.", "The hull is built from a list of measured and predicted phases of these elements, in the same method. Most of those were relaxed by a learned potential and then loosely by DFT, which in a few left the potential's cell as it was.", "In our tests the cohesive energies of 22 transition metals missed by 0.4 eV per atom on average, and a compound carries its elements' errors in proportion.", "The states at the Fermi level are averaged over about 0.1 eV.", "A label such as Au1 counts that element's sites, in the structure's order.", "Our list of phases has no other structure of this formula, so none was compared.", "r²SCAN puts grey tin, the reference for Sn, about 0.1 eV per atom too far below white tin, the metal (against the real difference in Mehl et al., arXiv:2010.07168). So a metal's formation energy can be about 0.1 eV too high for each Sn atom, as our fit to measured intermetallics also finds, with a wide scatter. That changes its energy above the hull only where elemental Sn is a competing phase."], "values": {"formation_energy_eV_per_atom": -0.091, "energy_above_hull_meV_per_atom": 39, "cohesive_energy_eV_per_atom": 3.15, "band_gap_eV": 0.0, "states_at_fermi_level_per_eV_per_atom": 0.4, "unenhanced_sommerfeld_coefficient_mJ_per_K2_per_mol_of_atoms": 0.93, "density_g_per_cm3": 11.38, "volume_Å3_per_atom": 23.08, "magnetic_order": "none", "formation_energy_with_spin_orbit_eV_per_atom": -0.089, "band_gap_with_spin_orbit_eV": 0.0, "states_at_fermi_level_with_spin_orbit_per_eV_per_atom": 0.39, "dimensions_of_bonding": 3, "is_polar": false, "nearest_neighbours_Å": {"Au–In": 2.84, "Au–Sb": 2.84, "Au–Sn": 2.84}, "neighbours": {"Au1": "2 In at 2.84 Å, 2 Sn at 2.84 Å and 2 Sb at 2.87 Å", "Au2": "4 Sb at 2.84 Å, 1 In at 2.86 Å and 1 Sn at 2.87 Å", "In": "6 Au (4 at 2.84 and 2 at 2.86 Å) [octahedron]", "Sn": "6 Au (4 at 2.84 and 2 at 2.87 Å) [octahedron]", "Sb": "6 Au (4 at 2.84 and 2 at 2.87 Å) [octahedron]"}, "lowest_mixture_of_other_formulas": [{"formula": "Au2InSn", "space_group": "P2_1/m", "share_of_atoms": 0.5, "formation_energy_eV_per_atom": -0.214, "structure_is_from": "Alexandria"}, {"formula": "AuSb2", "space_group": "Pa-3", "share_of_atoms": 0.375, "formation_energy_eV_per_atom": -0.059, "structure_is_from": "the Materials Project"}, {"formula": "Au", "share_of_atoms": 0.125}], "energy_above_that_mixture_meV_per_atom": 39}, "structure": {"cell": {"a": 5.676, "c": 11.46}, "sites": [["Au", "4c", 0, 0.5, 0], ["Au", "4e", 0, 0, 0.2492], ["In", "2a", 0, 0, 0], ["Sn", "2b", 0, 0, 0.5], ["Sb", "4d", 0, 0.5, 0.25]], "relaxed_in": "r²SCAN", "before_relaxation": {"source": "a calculated one from the Alexandria database", "space_group": "Fmmm", "cell": {"a": 7.842, "b": 8.533, "c": 11.396}, "sites": [["Au", "8e", 0.25, 0.25, 0], ["Au", "8i", 0, 0, 0.249], ["In", "4a", 0, 0, 0], ["Sn", "4b", 0, 0, 0.5], ["Sb", "8f", 0.25, 0.25, 0.25]]}}, "notes_on_the_results": {"notes": ["The crystal's relaxation began in space group Fmmm with 8 atoms in the primitive cell, and ended within 0.03 Å of the higher symmetry of space group I4/mmm.", "The formation energy is relative to fcc Au, tetragonal In, grey Sn and rhombohedral Sb.", "No lower state came from starting with parallel or opposed spins."]}, "run_times": {"relaxation_and_ground_state": ["The learned potential PET-MAD, first guess at the structure, which DFT may not use (8 atoms): 12 s on 4 vCPUs (AMD EPYC).", "r²SCAN single point, 8 runs (8 atoms): from 8 s (180 k-points, light settings) to 21 s (180 k-points, spin-polarised, light settings) on 4 vCPUs (AMD EPYC), summing to 1.9 min.", "r²SCAN single point, 4 runs (16 atoms, spin-polarised, light settings): from 11 s (108 k-points) to 14 s (90 k-points) on 16 vCPUs (AMD EPYC), summing to 51 s.", "r²SCAN relaxation, 3 runs (8 atoms): from 12 s (200 k-points, 4 steps) to 16 s (200 k-points, 10 steps) on 16 vCPUs (AMD EPYC), summing to 42 s.", "r²SCAN single point with band energies (8 atoms, 245 k-points, bands at 183 k-points): 13 s on 16 vCPUs (AMD EPYC).", "r²SCAN single point with density of states (8 atoms, 5×5×5 k-mesh, 10×10×10 k-mesh for the density of states): 9 s on 16 vCPUs (AMD EPYC).", "r²SCAN+SOC single point with density of states (8 atoms, 5×5×5 k-mesh, 10×10×10 k-mesh for the density of states): 24 s on 16 vCPUs (AMD EPYC).", "Together these used 46 vCPU-minutes."]}}